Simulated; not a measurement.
{"formula": "C10H9CdNO8", "space_group": "P-1", "property": "refractive index and optical absorption", "method": {"name": "r²SCAN+rVV10 by independent particles, moved to HSE06's gap, without excitons, local fields, phonons or spin–orbit coupling", "program": "dft", "known_error": "In our tests on 54 crystals with direct gaps over 1.2 eV, it missed the refractive index measured below the gap by 3% on average, while Abbe numbers were about a quarter too high, and absorption near the edge was often only half the measured."}, "notes": ["Local fields would lower the index and the absorption most for light polarised perpendicular to its layers. In our tests on four layered semiconductors, that index less the one within the layers was 0.2 to 0.6 too high, so a large birefringence may be half the real one, and a small one many times too small or of the wrong sign.", "Coordinates of k are in the reciprocal axes of the conventional cell.", "The remaining notes are on the crystal's structure and ground state.", "The gap in r²SCAN+rVV10 is typically 20 to 30% too narrow, by our tests."], "structure": {"cell": {"a": 4.876, "b": 10.729, "c": 11.918, "alpha": 114.87, "beta": 91.25, "gamma": 94.7}, "sites": [["N", "2i", 0.0567, 0.3249, 0.1689], ["H", "2i", 0.0404, 0.434, 0.0613], ["H", "2i", -0.0198, 0.7441, 0.5303], ["H", "2i", -0.0377, 0.9437, 0.3633], ["H", "2i", 0.0629, 0.2178, 0.2776], ["H", "2i", 0.2041, 0.9229, 0.4381], ["H", "2i", 0.2489, 0.7059, 0.4274], ["H", "2i", 0.2883, 0.1544, 0.1134], ["H", "2i", 0.3964, 0.2796, 0.0586], ["H", "2i", 0.4176, 0.4339, 0.6103], ["Cd", "2i", 0.4382, 0.8751, 0.2179], ["C", "2i", 0.0461, 0.1433, 0.9535], ["C", "2i", 0.0173, 0.6957, 0.7313], ["C", "2i", 0.0292, 0.5725, 0.8555], ["C", "2i", 0.185, 0.6062, 0.6484], ["C", "2i", 0.2176, 0.2244, 0.0764], ["C", "2i", 0.204, 0.4842, 0.7771], ["C", "2i", 0.1996, 0.7285, 0.5225], ["C", "2i", 0.2817, 0.5013, 0.6732], ["C", "2i", 0.313, 0.3735, 0.8076], ["C", "2i", 0.37, 0.86, 0.6099], ["O", "2i", 0.1116, 0.8856, 0.3551], ["O", "2i", 0.1669, 0.0646, 0.8635], ["O", "2i", 0.2058, 0.838, 0.0455], ["O", "2i", 0.2444, 0.3646, 0.9037], ["O", "2i", 0.2597, 0.6118, 0.5427], ["O", "2i", 0.32, 0.9673, 0.5954], ["O", "2i", 0.4731, 0.2979, 0.7311], ["O", "2i", 0.4592, 0.1396, 0.3112]], "relaxed_in": "r²SCAN+rVV10", "starting_structure": "a measured one from the Crystallography Open Database"}, "values": {"refractive_index_at_long_wavelengths": 1.72, "electronic_permittivity": 2.95, "refractive_index_at_589_nm": 1.75, "refractive_index_at_589_nm_by_polarisation": {"at 43° from a": 1.56, "at 49° from a": 1.84, "at 30° from c": 1.85}, "birefringence_at_long_wavelengths": 0.251, "birefringence_at_589_nm": 0.284, "abbe_number": 26, "onset_of_direct_absorption_at_1_per_μm_eV": 4.17, "onset_above_band_gap_eV": 0.05, "onset_of_direct_absorption_at_10_per_μm_eV": 4.23, "direct_absorption_at_589_nm_per_μm": 0, "efficiency_of_an_ideal_solar_cell_0.5_μm_thick_by_direct_absorption_percent": 0.0}, "ground_state": {"method": "r²SCAN+rVV10", "program": "dft", "energy_above_hull_meV_per_atom": 205, "magnetic_order": "none"}, "notes_on_the_results": {"notes": ["Every transition is moved up by 1.03 eV, which makes the least direct gap 4.17 eV, as in HSE06. The band gap in HSE06 is 4.12 eV, and without phonons nothing is absorbed between the two.", "The transition across r²SCAN+rVV10's least direct gap, at a point near k = (−0.1, 0.25, 0.33), is weak: its Kane energy 2|p|²/m is 0.04 eV, as a mean over polarisations. The first transition at that point whose mean Kane energy is 1 eV or more lies 1.86 eV higher. But absorption is strong just above that gap, so the transition across the least direct gap doesn't describe the edge.", "Some polarisation reaches 1 per μm at 4.17 eV, and at 4.43 eV all of them do, a spread of 0.25 eV. The first polarisation lies at 26° from b and the last at 25° from a, 84° apart.", "Up to 11 eV, the mean ε₂, smoothed by 0.1 eV, has 5 peaks, of which the lowest in energy and the most prominent are 1.5 at 4.4 eV, 2.5 at 6.0 eV, 2.2 at 6.9 eV and 2.2 at 8.2 eV.", "The onsets share the error of HSE06's gap. In our tests on crystals other than halides to which it gave 4 to 6 eV, HSE06 missed 14 measured band gaps by 0.4 eV on average, nearly always too narrow, and 28 edges of absorption by as much, either way.", "The remaining notes are on the crystal's structure and ground state.", "Its volume ends 5% smaller than in the measured structure from which it began. The calculation leaves out thermal and zero-point expansion."]}, "run_times": {"this_property": ["HSE06 single point with band energies (58 atoms, 12 k-points, bands at 7 k-points): 35 s on 32 vCPUs (AMD EPYC).", "r²SCAN+rVV10 single point with independent-particle optics (58 atoms, 36 k-points, 18-point k-mesh for the optics, 260 bands, k·p interpolation between the k-points): 44 s on 16 vCPUs (AMD EPYC).", "r²SCAN+rVV10 single point with independent-particle optics (58 atoms, 36 k-points, 1 k-point for the optics, 81 empty bands): 44 s on 16 vCPUs (AMD EPYC).", "Together these used 42 vCPU-minutes."]}}